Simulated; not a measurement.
{"formula": "Li8P2S", "space_group": "Immm", "property": "effective masses", "method": {"name": "r²SCAN without spin–orbit coupling or phonons, as the bare bands' conductivity masses, averaged over each edge's carriers at 300 K", "program": "The DFT code and BoltzTraP2 26.3.1", "known_error": "In our tests against HSE06 with spin–orbit coupling, r²SCAN's mean masses were 8% off for the electrons of 12 semiconductors and 13% off for the holes of nine, which were mostly too light."}, "notes": ["A carrier's mass is the harmonic mean over directions.", "The distance to the next band is the least at one k-point, among the states within 0.1 eV of the edge.", "Coordinates of k are in the reciprocal axes of the conventional cell.", "The remaining notes are on the crystal's structure and ground state.", "The gap in r²SCAN is typically 20 to 30% too narrow, by our tests."], "structure": {"cell": {"a": 4.19, "b": 5.758, "c": 12.715}, "sites": [["Li", "4g", 0, 0.272, 0], ["Li", "4i", 0, 0, 0.1931], ["Li", "8l", 0, 0.239, 0.3505], ["P", "4j", 0.5, 0, 0.3247], ["S", "2b", 0, 0.5, 0.5]], "relaxed_in": "r²SCAN", "starting_structure": "a calculated one from the Alexandria database"}, "values": {"electron_mass_mₑ": 0.47, "electron_masses_by_direction_mₑ": {"along c": 0.36, "along a": 0.41, "along b": 0.88}, "electron_density_of_states_mass_mₑ": 0.5, "effective_density_of_conduction_states_at_300_K_per_cm3": 8.8e+18, "conduction_bottom_at": "zone-boundary point k = (0, 0, 1)", "distance_to_the_next_conduction_band_eV": 1.93, "hole_mass_mₑ": 0.7, "hole_masses_by_direction_mₑ": {"along a": 0.3, "along b": 1.1, "along c": 14}, "hole_density_of_states_mass_mₑ": 1.5, "effective_density_of_valence_states_at_300_K_per_cm3": 4.7e+19, "valence_top_at": "zone-boundary point k = (0, 0, 1)", "distance_to_the_next_valence_band_eV": 0.08}, "ground_state": {"method": "r²SCAN", "program": "dft", "energy_above_hull_meV_per_atom": 47, "magnetic_order": "none"}, "run_times": {"this_property": ["r²SCAN single point with band energies (11 atoms, 64 k-points, bands at 65 k-points): 10 s on 4 vCPUs (Intel Xeon).", "r²SCAN single point with band energies, 5 runs (11 atoms, 64 k-points): from 5 s (bands at 252 k-points) to 19 s (bands at 320 k-points) on 16 vCPUs (Intel Xeon), summing to 43 s.", "BoltzTraP2, band interpolation and Boltzmann transport (11 atoms, 4 bands, 788 irreducible k-points): 45 s on 4 vCPUs (Intel Xeon).", "Together these used 15 vCPU-minutes."]}}